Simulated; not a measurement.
{"series": "Core levels of the products of the adsorption of the hydrides of Ge, As, Se and Br on bare NiAl(110)", "what_changes": "the element", "about": "These values are gathered from the members' own records, and the series may have further members that aren't given here. A pair of members is compared in the methods that have both. The methods disagree on it if two put it in opposite orders, each by more than any stated margin, and it's otherwise too close to tell if one is within that margin. Signs are counted likewise. A percentage is null where the mean size is within the margin. Agreement between methods doesn't show that they're right.", "quantities": [{"quantity": "shift of the named atom's line from the free molecule's, in eV", "methods_and_checks": ["Plane-wave PAW DFT in VASP 6.6.1, as the difference of total energies with and without a core hole, corrected on a surface for the hole's periodic images. Each functional takes the same structure, which r²SCAN+rVV10 in our DFT code relaxed, mostly from a learned potential's proposal. Each element's binding energies are tied to one measured line, so the functionals' agreement on their size shows little, and it's their changes between members that test them. The runs have a frozen core, and on our test molecules r²SCAN's 2p shifts of Al, Si, P and S were on average 6 to 7% larger than all-electron PySCF's, by up to 0.6 eV, and some metals' were off by as large a share or more. A small shift whose initial- and final-state parts nearly cancel can be off by a larger one. A member with unlike atoms of an element gives the sort that its note names. Unless the quantity names an element, that atom can be of another element from one member to the next, as the one that binds comes first. Outside metals each face has its own zero, its vacuum level, so a change of binding energy between faces includes that of their potentials, and spectra wouldn't show it as it stands. Members can differ in their site and coverage, and their own records have the known errors."], "members": [{"member": "GeH4", "note": "3d5/2 of Ge in GeH3, bonded to 3 H, and to 2 Ni of the surface; counted from free GeH4's Ge bonded to 4 H; its sort is unchecked against measurements", "r²SCAN": -2.56, "RPBE": -2.68, "PBEsol": -2.5}, {"member": "AsH3", "note": "3d5/2 of As in AsH, bonded to H, and to 2 Ni and 2 Al of the surface; counted from free AsH3's As bonded to 3 H; its sort is unchecked against measurements", "r²SCAN": -3.17, "RPBE": -3.25, "PBEsol": -3.02}, {"member": "H2Se", "note": "3d5/2 of Se, bonded to 2 Ni and 2 Al of the surface; counted from free H2Se's Se bonded to 2 H; its sort is unchecked against measurements", "r²SCAN": -3.65, "RPBE": -3.72, "PBEsol": -3.48}, {"member": "HBr", "note": "3d5/2 of Br, bonded to Al and 2 Ni of the surface; counted from free HBr's Br bonded to H; its sort is unchecked against measurements", "r²SCAN": -3.31, "RPBE": -3.45, "PBEsol": -3.25}], "agreement": {"margin": 0.1, "all methods": {"on_each_member's_sign": {"agree": 4, "disagree": 0}, "on_each_pair's_order": {"agree": 6, "disagree": 0}}, "RPBE against r²SCAN": {"on_each_member's_sign": {"agree": 4, "disagree": 0}, "on_each_pair's_order": {"agree": 6, "disagree": 0}, "mean_difference": -0.103, "mean_absolute_difference_as_percent_of_the_mean_size": 3.2, "mean_absolute_difference_in_changes_between_members_as_percent_of_their_mean_size": 7.3}, "PBEsol against r²SCAN": {"on_each_member's_sign": {"agree": 4, "disagree": 0}, "on_each_pair's_order": {"agree": 6, "disagree": 0}, "mean_difference": 0.11, "mean_absolute_difference_as_percent_of_the_mean_size": 3.5, "mean_absolute_difference_in_changes_between_members_as_percent_of_their_mean_size": 12.3}}}, {"quantity": "shift from the substrate's own line, of a surface atom that the species has changed, in eV", "methods_and_checks": ["Plane-wave PAW DFT in VASP 6.6.1, as the difference of total energies with and without a core hole, corrected on a surface for the hole's periodic images. Each functional takes the same structure, which r²SCAN+rVV10 in our DFT code relaxed, mostly from a learned potential's proposal. Each element's binding energies are tied to one measured line, so the functionals' agreement on their size shows little, and it's their changes between members that test them. The runs have a frozen core, and on our test molecules r²SCAN's 2p shifts of Al, Si, P and S were on average 6 to 7% larger than all-electron PySCF's, by up to 0.6 eV, and some metals' were off by as large a share or more. A small shift whose initial- and final-state parts nearly cancel can be off by a larger one. A member with unlike atoms of an element gives the sort that its note names. Unless the quantity names an element, that atom can be of another element from one member to the next, as the one that binds comes first. Outside metals each face has its own zero, its vacuum level, so a change of binding energy between faces includes that of their potentials, and spectra wouldn't show it as it stands. Members can differ in their site and coverage, and their own records have the known errors."], "members": [{"member": "GeH4", "note": "2p3/2 of surface Ni bonded to H, 6 Al and 4 Ni, and to Ge of the species; its sort is unchecked against measurements", "r²SCAN": 0.15, "RPBE": 0.13, "PBEsol": 0.13}, {"member": "AsH3", "note": "2p3/2 of surface Ni bonded to H, 6 Al and 3 Ni, and to As of the species; its sort is unchecked against measurements", "r²SCAN": 0.01, "RPBE": 0.01, "PBEsol": 0.01}, {"member": "H2Se", "note": "2p3/2 of surface Ni bonded to H, 6 Al and 3 Ni, and to Se of the species; its sort is unchecked against measurements", "r²SCAN": -0.11, "RPBE": -0.1, "PBEsol": -0.09}, {"member": "HBr", "note": "2p3/2 of surface Ni bonded to 6 Al and 4 Ni, and to Br of the species; its sort is unchecked against measurements", "r²SCAN": -0.36, "RPBE": -0.36, "PBEsol": -0.35}], "agreement": {"margin": 0.1, "all methods": {"on_each_member's_sign": {"agree": 2, "disagree": 0, "too_close_to_tell": 2}, "on_each_pair's_order": {"agree": 5, "disagree": 0, "too_close_to_tell": 1}}, "RPBE against r²SCAN": {"on_each_member's_sign": {"agree": 2, "disagree": 0, "too_close_to_tell": 2}, "on_each_pair's_order": {"agree": 6, "disagree": 0}, "mean_difference": -0.0025, "mean_absolute_difference_as_percent_of_the_mean_size": 4.8, "mean_absolute_difference_in_changes_between_members_as_percent_of_their_mean_size": 5.5}, "PBEsol against r²SCAN": {"on_each_member's_sign": {"agree": 2, "disagree": 0, "too_close_to_tell": 2}, "on_each_pair's_order": {"agree": 5, "disagree": 0, "too_close_to_tell": 1}, "mean_difference": 0.0025, "mean_absolute_difference_as_percent_of_the_mean_size": 7.9, "mean_absolute_difference_in_changes_between_members_as_percent_of_their_mean_size": 7.9}}}]}